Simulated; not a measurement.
{"series": "The hops that limit the travel of guests between the sites in zinc-blende GaP, at the charge +1", "what_changes": "the guest", "about": "These values are gathered from the members' own records, and the series may have further members that aren't given here. A pair of members is compared in the methods that have both. The methods disagree on it if two put it in opposite orders, each by more than any stated margin, and it's otherwise too close to tell if one is within that margin. Signs are counted likewise. A percentage is null where the mean size is within the margin. Agreement between methods doesn't show that they're right.", "quantities": [{"quantity": "the migration volume, in Å³", "methods_and_checks": ["Plane-wave PAW DFT, from supercells' stresses, with each method on its own lattice. This kind missed its check against measurements. The main methods missed five measured migration volumes, all small, by 93% of their mean size on average. Only one was in a host with a gap, germanium, where r²SCAN has the right sign but over twice the size. No saddle's anisotropy was checked. A migration volume can depend on the supercell's size, mostly in oxides and Ge. In r²SCAN a larger supercell changed 13 of 77 migration volumes by over 10% and 0.5 Å³, with a median of 19% among those. Ten of them were among the 32 in oxides, and two among the five in Ge."], "members": [{"member": "an interstitial Ag", "r²SCAN": 3.2, "HSE06": 3.1, "PBEsol": 3.2}, {"member": "an interstitial Al", "note": "In its lowest form the added Al has taken a site of Ga, and the atom between the sites is the Ga that it ousted.", "r²SCAN": 2.7, "HSE06": 2.1, "PBEsol": 3.2}, {"member": "an interstitial As", "note": "In its lowest form the added As has taken a site of P, and the lattice nearby has made room for the P that it ousted.", "r²SCAN": -1.5, "HSE06": -1.6, "PBEsol": -2.0}, {"member": "an interstitial Au", "r²SCAN": -0.7, "HSE06": -1.2, "PBEsol": -1.2}, {"member": "an interstitial B", "r²SCAN": -4.6, "HSE06": -4.9, "PBEsol": -3.9}, {"member": "an interstitial Br", "note": "The atom that moves most is P.", "r²SCAN": 4.2, "HSE06": 4.4, "PBEsol": 4.2}, {"member": "an interstitial Cl", "note": "The atom that moves most is Ga.", "r²SCAN": 3.2, "HSE06": 3.1, "PBEsol": 3.3}, {"member": "an interstitial Co", "r²SCAN": 5.0, "HSE06": 5.1, "PBEsol": 4.7}, {"member": "an interstitial Cr", "r²SCAN": 5.6, "HSE06": 5.1, "PBEsol": 6.0}, {"member": "an interstitial Cu", "r²SCAN": -0.5, "HSE06": -0.8, "PBEsol": -0.7}, {"member": "an interstitial H", "r²SCAN": -6.3, "HSE06": -6.6, "PBEsol": -6.4}, {"member": "an interstitial In", "note": "The atom that moves most is Ga. In its lowest form the added In has taken a site of Ga, and the atom between the sites is the Ga that it ousted.", "r²SCAN": -0.4, "HSE06": -0.7, "PBEsol": -1.1}, {"member": "an interstitial Li", "r²SCAN": 2.1, "HSE06": 2.0, "PBEsol": 2.1}, {"member": "an interstitial Na", "r²SCAN": 5.0, "HSE06": 5.0, "PBEsol": 4.8}, {"member": "an interstitial Sb", "note": "The atom that moves most is P. In its lowest form the added Sb has taken a site of P, and the lattice nearby has made room for the P that it ousted.", "r²SCAN": -3.6, "HSE06": -3.8, "PBEsol": -4.2}, {"member": "an interstitial Ti", "r²SCAN": 10.2, "HSE06": 10.0, "PBEsol": 11.3}, {"member": "an interstitial Zr", "note": "By the search, a change of spin on the way could lower the barrier.", "r²SCAN": 11.7, "HSE06": 12.3, "PBEsol": 12.2}], "agreement": {"margin": 0.7, "all methods": {"on_each_member's_sign": {"agree": 14, "disagree": 0, "too_close_to_tell": 3}, "on_each_pair's_order": {"agree": 121, "disagree": 0, "too_close_to_tell": 15}}, "HSE06 against r²SCAN": {"on_each_member's_sign": {"agree": 14, "disagree": 0, "too_close_to_tell": 3}, "on_each_pair's_order": {"agree": 122, "disagree": 0, "too_close_to_tell": 14}, "mean_difference": -0.159, "mean_absolute_difference_as_percent_of_the_mean_size": 6.4, "mean_absolute_difference_in_changes_between_members_as_percent_of_their_mean_size": 5.7}, "PBEsol against r²SCAN": {"on_each_member's_sign": {"agree": 14, "disagree": 0, "too_close_to_tell": 3}, "on_each_pair's_order": {"agree": 123, "disagree": 0, "too_close_to_tell": 13}, "mean_difference": 0.0118, "mean_absolute_difference_as_percent_of_the_mean_size": 9.1, "mean_absolute_difference_in_changes_between_members_as_percent_of_their_mean_size": 10.2}}}]}